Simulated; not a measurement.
{"formula": "Hf2Te", "space_group": "C2/m", "property": "phonon spectrum", "method": {"name": "harmonic phonons by finite displacements in r²SCAN", "program": "The DFT code for the forces and phonopy 4.13 for the interpolation, with our own scripts for the force constants and sums", "known_error": "In our tests on crystals that r²SCAN makes metals without moments, the entropy at 298 K was typically 2% from the measured one and at worst 13% too low (13 crystals), the highest optical frequency at Γ, without any longitudinal shift, typically 4% and at worst 14% (14), and the zone's boundary wasn't tested."}, "notes": ["The force constants are from frozen waves at 6 distinct wavevectors, on a superlattice that is at least 7 Å across.", "The electrons are smeared by 0.15 eV, which weakens any anomaly that comes from the Fermi surface.", "On a superlattice under 10 Å across the displacements may be off by 5% or more, since it has few of the long waves on which they rest.", "The sums over the modes are given whether or not the crystal survives to each temperature, and leave out anharmonicity, thermal expansion and the electrons' part.", "The k-points can move a metal's low modes far: in our tests a denser mesh raised one by half in one metal, and made a large imaginary one real in another.", "An instability that the Fermi surface causes between the calculated wavevectors could be missed, as could a weak one to a uniform strain.", "The Debye temperature is that of a Debye spectrum with the same mean frequency, and can lie far from the usual one, which rests on the sound waves.", "The dispersion's lines are in the reciprocal axes of the conventional cell, and run from Γ up to the wave that doubles the primitive cell. A point with * is interpolated, which is least sure for the lowest branches, and can make a real mode imaginary. On a superlattice under 10 Å across, a low mode with * can be off by half or more, as one was in our test of HfVGe.", "Wavevectors q are in the reciprocal axes of the conventional cell.", "The values leave out spin–orbit coupling."], "caution": "The crystal's structure or ground state is in some doubt; see the notes after the results.", "structure": {"cell": {"a": 15.245, "b": 3.751, "c": 10.094, "beta": 90.5}, "sites": [["Hf", "4i", 0.0882, 0, 0.4239], ["Hf", "4i", 0.2209, 0, 0.1267], ["Hf", "4i", 0.2502, 0, 0.6164], ["Hf", "4i", 0.4106, 0, 0.3425], ["Te", "4i", 0.1339, 0, 0.8699], ["Te", "4i", 0.4169, 0, 0.8007]], "relaxed_in": "r²SCAN", "starting_structure": "a calculated one from the Materials Project"}, "values": {"has_imaginary_modes": false, "highest_frequency_cm-1": 184, "optical_frequencies_at_gamma_cm-1": [44, 61, 71, 71, 84, 86, 90, 94, 97, 99, 103, 107, 114, 115, 119, 119, 126, 129, 131, 136, 136, 136, 140, 146, 148, 154, 157, 160, 162, 167, 168, 174, 181], "frequencies_at_zone_boundary_cm-1": {"q = (0, 0, 1/2)": [27, 31, 35, 48, 52, 60, 74, 78, 86, 88, 91, 96, 98, 105, 105, 112, 116, 120, 125, 126, 129, 134, 134, 136, 139, 142, 148, 150, 153, 158, 160, 160, 169, 170, 170, 180], "q = (1, 0, 0)": [30, 35, 48, 61, 66, 74, 74, 79, 82, 85, 91, 94, 98, 102, 102, 109, 113, 116, 117, 126, 127, 131, 134, 136, 138, 139, 143, 148, 154, 156, 157, 158, 171, 173, 174, 184], "q = (1, 0, 1/2)": [45, 46, 54, 60, 61, 69, 69, 73, 79, 84, 93, 98, 100, 102, 103, 103, 110, 119, 120, 125, 127, 131, 131, 134, 140, 141, 147, 150, 150, 158, 160, 163, 168, 168, 174, 184], "q = (1/2, 1/2, 0)": [52, 57, 64, 72, 72, 78, 81, 88, 88, 91, 95, 101, 105, 106, 109, 110, 112, 116, 119, 123, 127, 128, 135, 137, 138, 138, 144, 146, 156, 158, 162, 164, 166, 167, 178, 179], "q = (1/2, 1/2, 1/2)": [54, 56, 66, 72, 74, 83, 84, 87, 87, 92, 95, 100, 101, 107, 108, 109, 112, 116, 118, 125, 126, 128, 135, 136, 137, 138, 145, 146, 159, 161, 161, 163, 166, 169, 178, 178]}, "dispersion_cm-1": {"(ζ, 0, 0)": {"ζ = 0": [0, 0, 0, 44, 61, 71, 71, 84, 86, 90, 94, 97, 99, 103, 107, 114, 115, 119, 119, 126, 129, 131, 136, 136, 136, 140, 146, 148, 154, 157, 160, 162, 167, 168, 174, 181], "ζ = 1/2*": [19, 22, 39, 51, 61, 73, 73, 77, 87, 90, 91, 98, 99, 104, 105, 110, 115, 115, 120, 126, 130, 132, 134, 134, 137, 140, 144, 148, 154, 157, 157, 160, 170, 172, 173, 183], "ζ = 1": [30, 35, 48, 61, 66, 74, 74, 79, 82, 85, 91, 94, 98, 102, 102, 109, 113, 116, 117, 126, 127, 131, 134, 136, 138, 139, 143, 148, 154, 156, 157, 158, 171, 173, 174, 184]}, "(0, ζ, 0)": {"ζ = 0": [0, 0, 0, 44, 61, 71, 71, 84, 86, 90, 94, 97, 99, 103, 107, 114, 115, 119, 119, 126, 129, 131, 136, 136, 136, 140, 146, 148, 154, 157, 160, 162, 167, 168, 174, 181], "ζ = 1/2*": [53, 56, 66, 70, 74, 76, 83, 86, 88, 92, 93, 101, 105, 107, 108, 110, 112, 115, 120, 123, 128, 129, 135, 135, 138, 138, 145, 146, 156, 157, 163, 165, 166, 167, 178, 179], "ζ = 1": [30, 35, 48, 61, 66, 74, 74, 79, 82, 85, 91, 94, 98, 102, 102, 109, 113, 116, 117, 126, 127, 131, 134, 136, 138, 139, 143, 148, 154, 156, 157, 158, 171, 173, 174, 184]}, "(0, 0, ζ)": {"ζ = 0": [0, 0, 0, 44, 61, 71, 71, 84, 86, 90, 94, 97, 99, 103, 107, 114, 115, 119, 119, 126, 129, 131, 136, 136, 136, 140, 146, 148, 154, 157, 160, 162, 167, 168, 174, 181], "ζ = 1/4*": [15, 19, 29, 43, 59, 62, 76, 81, 85, 91, 94, 95, 98, 104, 107, 112, 115, 119, 122, 126, 130, 131, 135, 136, 137, 142, 148, 149, 152, 159, 159, 162, 167, 169, 173, 180], "ζ = 1/2": [27, 31, 35, 48, 52, 60, 74, 78, 86, 88, 91, 96, 98, 105, 105, 112, 116, 120, 125, 126, 129, 134, 134, 136, 139, 142, 148, 150, 153, 158, 160, 160, 169, 170, 170, 180]}}, "density_of_states": {"bin_width_cm-1": 10, "percent_of_modes": [0, 0, 0, 1, 2, 4, 5, 7, 7, 8, 9, 8, 9, 9, 9, 7, 9, 5, 1]}, "mean_frequency_cm-1": 117, "mean_frequency_by_element_cm-1": {"Hf": 112, "Te": 126}, "debye_temperature_of_the_mean_frequency_K": 224, "widest_gap_cm-1": 0, "zero_point_energy_meV_per_atom": 21.7, "vibrational_free_energy_meV_per_atom": {"50 K": 21, "100 K": 15, "200 K": -11, "298 K": -48, "600 K": -207, "1000 K": -478}, "vibrational_entropy_J_per_K_mol_atoms": {"50 K": 5.7, "100 K": 16.6, "200 K": 31.7, "298 K": 41.3, "600 K": 58.4, "1000 K": 71.1}, "isochoric_heat_capacity_J_per_K_mol_atoms": {"50 K": 11.1, "100 K": 19.6, "200 K": 23.4, "298 K": 24.2, "600 K": 24.8, "1000 K": 24.9}, "isochoric_specific_heat_at_298_K_J_per_g_K": 0.15, "mean_on_site_force_constant_N_per_m": {"Hf": 145, "Te": 132}, "rms_displacement_along_one_axis_at_298_K_Å": {"Hf": 0.075, "Te": 0.079}, "rms_displacement_along_one_axis_at_0_K_Å": {"Hf": 0.031, "Te": 0.035}, "rms_displacement_by_axis_at_298_K_Å": {"Hf": {"a": 0.072, "b": 0.08, "c": 0.072}, "Te": {"a": 0.083, "b": 0.077, "c": 0.079}}}, "ground_state": {"method": "r²SCAN", "program": "dft", "energy_above_hull_meV_per_atom": 18, "magnetic_order": "none"}, "notes_on_the_results": {"notes": ["The zone's boundary is listed only where a wave doubles the cell. The softest mode there has 80% of its kinetic energy on Hf and 20% on Te, and moves the atoms mostly along a. Hf moves furthest.", "The spectrum has no gap wider than 6 cm⁻¹.", "The remaining notes are on the crystal's structure and ground state.", "Learned potentials relaxed some other structures of this formula and put them higher, and DFT didn't calculate them, so one may still be lower."]}, "run_times": {"this_property": ["r²SCAN single point, 97 runs: from 56 s (12 atoms, 256 k-points) to 6.0 min (24 atoms, 128 k-points) on 16 vCPUs (AMD EPYC), summing to 3.9 h.", "phonopy, phonon spectrum and thermal properties from given force constants (12 atoms): 2 s on 4 vCPUs (AMD EPYC).", "phonopy, phonon density of states from given force constants (12 atoms): 2 s on 4 vCPUs (AMD EPYC).", "phonopy, phonon dispersion from given force constants (12 atoms): 1 s on 4 vCPUs (AMD EPYC).", "Together these used 62 vCPU-hours."]}}